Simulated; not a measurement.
{"formula": "ScRh2Al", "space_group": "Fm-3m", "property": "orbital make-up of the electronic states", "method": {"name": "r²SCAN, with Löwdin's projections of the states", "program": "our DFT code", "known_error": "In our tests on 61 crystals, our DFT code and VASP agreed within 0.05 eV on a centre and 1 point on a share nine times in ten, but another choice of orbitals often changes a share by 10 to 60% of itself, and typically moves a centre by 0.1 eV, or by 0.3 for an early metal's d and 0.7 for a metal's p."}, "notes": ["Our DFT code projects the states on free atoms' orbitals, made orthogonal by Löwdin's method, and our own script averages over energy, so counts and shares are approximate.", "A shell's centre is the mean energy of the middle 80% of its filled states, over all its element's atoms, and its marks are the means around their 10% and 90% points. Its count includes its share of the bonds, so a formally empty shell has one too.", "Energies are from the Fermi level, and states are counted down to −12 eV, or −17 for Sc 3d and Al 3p. A shell may have gaps between its marks, so its centre is a mean and needn't be a level. Weight in a distant band can pull a mark far out, and the centre too.", "Densities of states are of both spins, and are converged to about 5%, except beside narrow peaks and in dips. Those at the Fermi level are averaged over about 0.1 eV, so beside a steep edge they take in its tail.", "The rest of the states lies in shells that aren't named, such as most elements' outer s, or in no orbital, as between the atoms. Most metals' empty p shells aren't projected on, so their neighbours' counts and shares take in part of that weight.", "The d shell of Sc is wide enough to take in part of the neighbours' states, so its weight in the filled states and at the Fermi level can be too high."], "values": {"filled_shells": {"Sc 3d": {"electrons_per_atom": 1.8, "centre_eV": -3.06, "lower_mark_eV": -5.6, "upper_mark_eV": -0.8}, "Rh 4d": {"electrons_per_atom": 8.4, "centre_eV": -3.08, "lower_mark_eV": -4.7, "upper_mark_eV": -1.7}, "Al 3p": {"electrons_per_atom": 2.2, "centre_eV": -3.64, "lower_mark_eV": -5.4, "upper_mark_eV": -0.9}}, "states_at_the_fermi_level_per_eV_per_atom": 0.12, "mean_states_per_eV_per_atom_in_ranges_from_the_fermi_level": {"−1.5 to 0 eV": 0.34, "−0.3 to 0 eV": 0.091, "0 to 0.3 eV": 0.18, "0 to 1.5 eV": 0.49}, "shares_at_the_fermi_level_percent": {"Sc 3d": 32, "Rh 4d": 31, "Al 3p": 27, "the rest": 9}, "states_at_the_fermi_level_per_eV_per_atom_of_its_element": {"Sc 3d": 0.15, "Rh 4d": 0.073, "Al 3p": 0.13}}, "structure": {"cell": {"a": 6.184}, "sites": [["Sc", "4a", 0, 0, 0], ["Rh", "8c", 0.25, 0.25, 0.25], ["Al", "4b", 0.5, 0.5, 0.5]], "relaxed_in": "r²SCAN", "starting_structure": "a calculated one from the Open Quantum Materials Database"}, "ground_state": {"method": "r²SCAN", "program": "our DFT code", "energy_above_hull_meV_per_atom": 0, "magnetic_order": "none"}, "notes_on_the_results": {"notes": ["Within 1.5 eV of the Fermi level the density of states, per eV and atom and averaged over about 0.1 eV, is highest (0.85) at +0.55 eV. Within 1.5 eV of the Fermi level it is lowest (0.089) at −0.20 eV."]}, "run_times": {"this_property": ["Our DFT code, r²SCAN single point with density of states (4 atoms, 10×10×10 k-mesh, 18×18×18 k-mesh for the density of states): 10 s on 4 vCPUs (AMD EPYC)."]}}